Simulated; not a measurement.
{"formula": "CsFeF4", "space_group": "Pmma", "property": "refractive index and optical absorption", "method": {"name": "r²SCAN+U by independent particles, moved to HSE06's gap, without excitons, local fields, phonons or spin–orbit coupling", "program": "dft", "known_error": "We have no test on magnets, and in our tests on 54 other crystals with direct gaps over 1.2 eV, it missed the refractive index measured below the gap by 3% on average."}, "notes": ["In a magnet one shift for all transitions is crude, and those within an ion's own shell, which colour many such crystals, are missing.", "The onsets share the error of HSE06's gap. In our tests on 44 magnetic insulators of 3d metals, HSE06 missed the measured gap, mostly an edge of absorption, by 0.7 eV on average, and was usually too wide.", "The remaining notes are on the crystal's structure and ground state.", "In our tests on five chlorides and bromides, the gap in r²SCAN with a U was up to 1.5 eV too narrow. We have tested no fluoride, whose gap may be several eV too narrow.", "r²SCAN+U can choose the wrong magnetic order, or give one to a crystal that really has none."], "values": {"refractive_index_at_long_wavelengths": 1.56, "electronic_permittivity": 2.43, "refractive_index_at_589_nm": 1.58, "refractive_index_at_589_nm_by_polarisation": {"along a": 1.57, "along b": 1.57, "along c": 1.6}, "birefringence_at_long_wavelengths": 0.028, "birefringence_at_589_nm": 0.031, "abbe_number": 44, "onset_of_direct_absorption_at_1_per_μm_eV": 5.09, "onset_above_band_gap_eV": 0.21, "onset_of_direct_absorption_at_10_per_μm_eV": 5.72, "direct_absorption_at_589_nm_per_μm": 0, "efficiency_of_an_ideal_solar_cell_0.5_μm_thick_by_direct_absorption_percent": 0.0}, "structure": {"cell": {"a": 7.799, "b": 3.939, "c": 6.527}, "sites": [["Cs", "2e", 0.25, 0, 0.4619], ["Fe", "2b", 0, 0.5, 0], ["F", "2a", 0, 0, 0], ["F", "2f", 0.25, 0.5, 0.0527], ["F", "4j", 0.0335, 0.5, 0.7148]], "relaxed_in": "r²SCAN+U (U = 2.5 eV on Fe)", "starting_structure": "a calculated one from the Materials Cloud three-dimensional crystals database, as copied in the data set Massive Atomic Diversity"}, "ground_state": {"method": "r²SCAN+U", "program": "dft", "energy_above_hull_meV_per_atom": 0, "magnetic_order": "antiferromagnetic"}, "notes_on_the_results": {"notes": ["Every transition is moved up by 1.30 eV, which makes the least direct gap 4.89 eV, as in HSE06. That is also its band gap, to within 0.02 eV.", "The transition across r²SCAN+U's least direct gap is forbidden or nearly so: its Kane energy 2|p|²/m is under 0.01 eV. The first transition at that point whose mean Kane energy is 1 eV or more lies 0.83 eV higher.", "Some polarisation reaches 1 per μm at 5.08 eV, and each has done so by 5.68 eV. But they don't all reach it at once until 5.89 eV. By axis, it is first reached at 5.09 eV along a, 5.68 eV along b and 5.08 eV along c.", "Up to 12 eV, the mean ε₂, smoothed by 0.1 eV, has 5 peaks, of which the lowest in energy and the most prominent are 0.13 at 5.2 eV, 2.4 at 6.4 eV, 1.6 at 7.9 eV and 0.61 at 9.0 eV.", "The remaining notes are on the crystal's structure and ground state.", "The crystal's relaxation began in space group Pbcm with 24 atoms in the primitive cell, and ended within 0.03 Å of the higher symmetry of space group Pmma."]}, "run_times": {"this_property": ["HSE06 single point with band energies (24 atoms, 3×3×3 k-mesh, bands at 5 k-points, spin-polarised): 51 s on 16 vCPUs (AMD EPYC).", "r²SCAN+U single point with independent-particle optics (24 atoms, 90 k-points, 208 bands, k·p interpolation between the k-points, spin-polarised): 61 s on 16 vCPUs (AMD EPYC).", "r²SCAN+U single point with independent-particle optics (24 atoms, 90 k-points, 1 k-point for the optics, 65 empty bands, spin-polarised): 30 s on 16 vCPUs (AMD EPYC).", "Together these used 38 vCPU-minutes."]}}